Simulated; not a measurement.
{"formula": "Mg6ZnVO8", "space_group": "P4/mmm", "property": "electric field gradients and quadrupole couplings", "method": {"name": "r²SCAN+U (U = 1 eV on V)", "program": "dft", "known_error": "In our tests on 74 crystals, none a known magnet or with a U, 83 quadrupole couplings lay typically 10% from the measured ones, but small ones can be far off, and in four salts with nearly degenerate d orbitals Fe's Mössbauer splittings were mostly 1.6 to 3 times too large."}, "notes": ["The gradients are for atoms at rest. Vzz is the tensor's principal value of largest size. A coupling is the size of eQVzz/h, for the isotope's tabulated quadrupole moment Q (Stone, IAEA, INDC(NDS)-0833, 2021). A site's number counts its element's sites in the structure's order.", "The gradients are those of the magnetic state, whose order, uneven filling of the orbitals or slight distortion can give a site a gradient or an asymmetry that the structure's symmetry forbids. Where it makes a site's atoms differ, the largest is given. An NQR line leaves out the hyperfine field of that order, which would split it.", "The remaining notes are on the crystal's structure and ground state.", "In our tests on oxides, the gap in r²SCAN with a U missed measured ones by 0.5 eV on average, and was about as often too wide as too narrow.", "r²SCAN+U can choose the wrong magnetic order, or give one to a crystal that really has none."], "values": {"sites": {"Mg1": {"Vzz_1e21_V_per_m2": -0.079, "asymmetry": 0.0, "isotope": "25Mg", "quadrupole_coupling_size_MHz": 0.382, "highest_NQR_line_MHz": 0.115}, "Mg2": {"Vzz_1e21_V_per_m2": -0.076, "asymmetry": 0.0, "isotope": "25Mg", "quadrupole_coupling_size_MHz": 0.366, "highest_NQR_line_MHz": 0.11}, "Mg3": {"Vzz_1e21_V_per_m2": -0.07, "asymmetry": 0.16, "isotope": "25Mg", "quadrupole_coupling_size_MHz": 0.339, "highest_NQR_line_MHz": 0.101}, "Zn": {"Vzz_1e21_V_per_m2": -0.64, "asymmetry": 0.0, "isotope": "67Zn", "quadrupole_coupling_size_MHz": 1.88, "highest_NQR_line_MHz": 0.564}, "V": {"Vzz_1e21_V_per_m2": 0.76, "asymmetry": 0.0, "Vzz_axis": "along c (towards a neighbouring O)", "isotope": "51V", "quadrupole_coupling_size_MHz": 0.952, "highest_NQR_line_MHz": 0.204}, "O1": {"Vzz_1e21_V_per_m2": 1.63, "asymmetry": 0.14, "isotope": "17O", "quadrupole_coupling_size_MHz": 1.01, "highest_NQR_line_MHz": 0.302}, "O2": {"Vzz_1e21_V_per_m2": 3.35, "asymmetry": 0.05, "isotope": "17O", "quadrupole_coupling_size_MHz": 2.08, "highest_NQR_line_MHz": 0.622}, "O3": {"Vzz_1e21_V_per_m2": 0.0}, "O4": {"Vzz_1e21_V_per_m2": 2.72, "asymmetry": 0.0, "isotope": "17O", "quadrupole_coupling_size_MHz": 1.68, "highest_NQR_line_MHz": 0.504}}}, "structure": {"cell": {"a": 4.234, "c": 8.466}, "sites": [["Mg", "1a", 0, 0, 0], ["Mg", "1b", 0, 0, 0.5], ["Mg", "4i", 0, 0.5, 0.2488], ["Zn", "1c", 0.5, 0.5, 0], ["V", "1d", 0.5, 0.5, 0.5], ["O", "2e", 0, 0.5, 0.5], ["O", "2f", 0, 0.5, 0], ["O", "2g", 0, 0, 0.2499], ["O", "2h", 0.5, 0.5, 0.2474]], "relaxed_in": "r²SCAN+U (U = 1 eV on V)", "starting_structure": "a calculated one from the Materials Project"}, "ground_state": {"method": "r²SCAN+U", "program": "dft", "energy_above_hull_meV_per_atom": 53, "magnetic_order": "antiferromagnetic"}, "notes_on_the_results": {"notes": ["By Löwdin's projections, V's d orbitals hold 3.73 electrons, and dxy + dx²−y² − (dxz + dyz)/2 − dz² is +0.01, with z along the axis of Vzz. These counts move charge from anions to cations, so they compare only between sites with like neighbours, and to about 0.03 electron. A positive imbalance makes Vzz more positive, but uneven p orbitals, which aren't counted, often outweigh it.", "At O3, Vzz is under 0.005 in size, and is counted as zero."]}, "run_times": {"this_property": ["r²SCAN+U single point with electric field gradients (32 atoms, 147 k-points, spin-polarised): 25 s on 16 vCPUs (AMD EPYC).", "r²SCAN+U single point (32 atoms, 147 k-points, spin-polarised): 32 s on 16 vCPUs (AMD EPYC).", "Together these used 15 vCPU-minutes."]}}